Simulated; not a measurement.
{"formula": "TiPt5Zn4", "space_group": "P4/mmm", "property": "orbital make-up of the electronic states", "method": {"name": "r²SCAN, with Löwdin's projections of the states", "program": "our DFT code", "known_error": "In our tests on 61 crystals, our DFT code and VASP agreed within 0.05 eV on a centre and 1 point on a share nine times in ten, but another choice of orbitals often changes a share by 10 to 60% of itself, and typically moves a centre by 0.1 eV, or by 0.3 for an early metal's d and 0.7 for a metal's p."}, "notes": ["Our DFT code projects the states on free atoms' orbitals, made orthogonal by Löwdin's method, and our own script averages over energy, so counts and shares are approximate.", "A shell's centre is the mean energy of the middle 80% of its filled states, over all its element's atoms, and its marks are the means around their 10% and 90% points. Its count includes its share of the bonds, so a formally empty shell has one too.", "In our tests against measurement (in arXiv:1505.05245 and arXiv:2007.11150), r²SCAN put the d states of Zn and Cd 1.6 to 3.2 eV too high.", "Energies are from the Fermi level, and states are counted down to −12 eV, or −17 for Ti 3d and Zn 3d. A shell may have gaps between its marks, so its centre is a mean and needn't be a level. Weight in a distant band can pull a mark far out, and the centre too.", "Densities of states are of both spins, and are converged to about 5%, except beside narrow peaks and in dips. Those at the Fermi level are averaged over about 0.1 eV, so beside a steep edge they take in its tail.", "The rest of the states lies in shells that aren't named, such as most elements' outer s, or in no orbital, as between the atoms. Most metals' empty p shells aren't projected on, so their neighbours' counts and shares take in part of that weight.", "These states are calculated without spin–orbit coupling, which would split Pt 5d.", "The remaining notes are on the crystal's structure and ground state.", "r²SCAN can give a metal moments that are too large, or that the real one lacks, and can choose the wrong order."], "caution": "The crystal's structure or ground state is in some doubt; see the notes after the results.", "values": {"filled_shells": {"Ti 3d": {"electrons_per_atom": 2.8, "centre_eV": -2.46, "lower_mark_eV": -5.3, "upper_mark_eV": -0.3}, "Pt 5d": {"electrons_per_atom": 9.2, "centre_eV": -3.64, "lower_mark_eV": -6.1, "upper_mark_eV": -1.8}, "Zn 3d": {"electrons_per_atom": 10.0, "centre_eV": -7.48, "lower_mark_eV": -8.0, "upper_mark_eV": -6.3}}, "states_at_the_fermi_level_per_eV_per_atom": 0.35, "mean_states_per_eV_per_atom_in_ranges_from_the_fermi_level": {"−1.5 to 0 eV": 0.36, "−0.3 to 0 eV": 0.35, "0 to 0.3 eV": 0.31, "0 to 1.5 eV": 0.42}, "shares_at_the_fermi_level_percent": {"Pt 5d": 33, "Ti 3d": 32, "Zn 3d": 1, "the rest": 35}, "states_at_the_fermi_level_per_eV_per_atom_of_its_element": {"Ti 3d": 1.1, "Pt 5d": 0.23, "Zn 3d": 0.009}}, "structure": {"cell": {"a": 2.859, "c": 17.624}, "sites": [["Ti", "1a", 0, 0, 0], ["Pt", "1d", 0.5, 0.5, 0.5], ["Pt", "2h", 0.5, 0.5, 0.1047], ["Pt", "2h", 0.5, 0.5, 0.303], ["Zn", "2g", 0, 0, 0.2062], ["Zn", "2g", 0, 0, 0.4018]], "relaxed_in": "r²SCAN", "starting_structure": "a calculated one from the Alexandria database"}, "ground_state": {"method": "r²SCAN", "program": "our DFT code", "energy_above_hull_meV_per_atom": 24, "magnetic_order": "antiferromagnetic", "kind_of_order_is_decided_in_this_method": false}, "notes_on_the_results": {"notes": ["Within 1.5 eV of the Fermi level the density of states, per eV and atom and averaged over about 0.1 eV, is highest (0.58) at +1.15 eV. Within 1.5 eV of the Fermi level it is lowest (0.29) at +0.25 eV.", "The remaining notes are on the crystal's structure and ground state.", "The magnetic order is undecided, since the lowest states are too close to rank with confidence."]}, "run_times": {"this_property": ["Our DFT code, r²SCAN single point with density of states (20 atoms, 432 k-points, 1,587-point k-mesh for the density of states, spin-polarised): 92 s on 16 vCPUs (AMD EPYC)."]}}